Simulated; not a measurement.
{"formula": "CoPd2Sn6", "space_group": "P2_1/c", "property": "magnetic ground state among collinear orders", "method": {"name": "r²SCAN", "program": "dft", "known_error": "On metals of V to Ni other than oxides and halides in our tests, it told rightly whether a magnet has a net moment or is an antiferromagnet in 82 of 96, made strong magnets' net moments 14% too large on average, and gave moments to 13 of 22 that have no magnetic order. Its competing phases and elements may have used any of our builds. Put on one zero, their energies agreed within 0.13 meV per atom in nine of ten, but about one magnetic run in fifty ended in another state."}, "notes": ["The moments are spins alone, and a site's is that within a sphere whose radius is about 0.4 of its atom's shortest bond.", "The values with spin–orbit coupling rest on a further run, with no atom moved and the spins started along c. All the others leave it out.", "r²SCAN puts the magnetic metals Cr, Fe and Co too low in energy beside many of their compounds, so one that has been made can seem unstable, most of all where that element is among its competing phases. r²SCAN puts grey tin, the reference for Sn, about 0.1 eV per atom too far below white tin, the metal (against the real difference in Mehl et al., arXiv:2010.07168). So a metal's formation energy can be about 0.1 eV too high for each Sn atom, as our fit to measured intermetallics also finds, with a wide scatter. That changes its energy above the hull only where elemental Sn is a competing phase.", "Plain r²SCAN's moments in the antiferromagnetic metals that we tested were about right where the measured ones are large, but 1 to 2 μB too high where those are about 2 μB or less. Plain r²SCAN also gives moments, small or large, to many metals that have no magnetic order."], "caution": "Some of these results are doubtful; see the notes after them.", "structure": {"cell": {"a": 6.846, "b": 6.599, "c": 10.762, "beta": 128.13}, "sites": [["Co", "2a", 0, 0, 0], ["Pd", "4e", 0.2259, 0.1716, 0.7382], ["Sn", "4e", 0.0859, 0.1658, 0.4233], ["Sn", "4e", 0.2861, 0.6527, 0.4458], ["Sn", "4e", 0.4021, 0.5479, 0.7781]], "relaxed_in": "r²SCAN", "starting_structure": "a calculated one from the Alexandria database"}, "values": {"magnetic_order": "antiferromagnetic", "kind_of_order_is_decided_in_this_method": false, "net_moment_μB_per_formula_unit": 0.0, "site_moments_μB": {"Co": [0.82, -0.82]}, "with_spin_orbit": {"sizes_of_spin_moments_μB": {"Co": 0.73}}, "without_it_on_the_same_k_points": {"sizes_of_spin_moments_μB": {"Co": 0.75}}, "list_of_orders": [{"order": "the ground state's order (spins opposed in none of the Co–Co pairs at 6.30 Å, all at 6.43 Å and none at 6.60 Å)", "energy_meV_per_magnetic_atom": -5.8}, {"order": "spins opposed in all of the Co–Co pairs at 6.30 Å, none at 6.43 Å and none at 6.60 Å", "energy_meV_per_magnetic_atom": -3.7}, {"order": "parallel spins", "energy_meV_per_magnetic_atom": 0}, {"order": "spins opposed in half of the Co–Co pairs at 6.30 Å, half at 6.43 Å and none at 6.60 Å", "energy_meV_per_magnetic_atom": 3.8}]}, "ground_state": {"method": "r²SCAN", "program": "dft", "energy_above_hull_meV_per_atom": 114}, "notes_on_the_results": {"notes": ["By their coarse meshes of k-points, the list's energies can be several meV off.", "The magnetic order is undecided, since the lowest states are too close to rank with confidence. One of them has a net moment of 0.7 μB per formula unit, and the values are for another. Spins are parallel out to 6.31 Å, and opposed in all of the Co–Co pairs at 6.42 Å and in none at 6.60 Å. The spins form alternating (100) layers, 5.4 Å apart. With its spins parallel, the net moment is 0.67 μB per formula unit, which counts the spin outside the spheres too.", "This is the lowest state found from nine collinear starts. The list's distances and energies, per Co, are from rougher runs with fewer k-points, on the structure relaxed from parallel spins. With the two compared states relaxed and with the full k-points, this state lies 3.9 meV per Co below parallel spins. The list leaves out further states, from +4.1 up."]}}